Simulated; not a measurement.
{"material": "amorphous C₅₇Si₁₇N₁₄H₁₂ at 3.048 g/cm³", "family": "covalent amorphous films", "design": {"base": "C", "second": "H", "second_percent": 12, "third": "Si", "third_percent": 17, "fourth": "N", "fourth_percent": 14, "packing": 103}, "nominal_atomic_percent": {"C": 57.0, "H": 12.0, "N": 14.0, "Si": 17.0}, "method": "One cell of this glass, which learned potentials quenched from the melt and DFT then relaxed. One cell's values scatter about the glass's. Springs hindered gas molecules from forming while it was hot, and where there is Si they also hinder any O from bonding to C or H. The density is an input. So fast a quench leaves far more dangling bonds than a real film has, and the composition may really crystallise or unmix. VASP then calculated the cells in r²SCAN+rVV10 at one k-point, without spin. A cell counts as relaxed if no force is over 0.15 eV/Å. A learned potential proposes how the ions follow a strain or a field, and directions in which it slides are pinned. That can leave one cell's modulus a fifth too high. The moduli are Voigt's averages, an upper bound. Neighbours are counted within 0.4 Å of the sum of their covalent radii but not across four-membered rings, and their means are over the atoms other than hydrogen. The mean bond length averages each kind of bond's median, and leaves out bonds to hydrogen. The formation energy is from the elements' crystals and molecules, whose runs had their own cutoff and k-meshes, with no correction. The electrons' responses are plain r²SCAN's. The spectrum is of independent electrons on a finer mesh, with the empty bands raised by HSE06's shift. The index is at 633 nm, from ε∞ in a finite field, with that spectrum's dispersion. A defect's absorption can pull a cell's index below √ε∞.", "check_against_measurements": {"summary": "Against measurements on deposited films, at their measured densities, this method's mean error, and its root-mean-square error in a change, were: Young's modulus 15% high and 31% (9 cases, and 4 with no value); index 31% high and 76% (10 cases, and 7 with no value); dielectric constant κ 4% low and 23% (13 cases, and 1 with no value). Over amorphous materials of all sorts, they were 1% high and 2% for 50 bond lengths, and 1% high and 13% for 53 coordination numbers. The index did no better than predicting no change. No formation energy or thermal conductivity was compared.", "properties": {"Young's modulus": {"bar": "missed, with an error in a change of 31%, against a bar of 22% and 143% for predicting no change", "least_change_taken_as_resolved": "37%"}, "dielectric constant κ": {"bar": "missed, with an error in a change of 23%, against a bar of 15% and 40% for predicting no change", "least_change_taken_as_resolved": "27%"}, "mean bond length": {"bar": "missed, with an error in a change of 2.7% among films, against a bar of 2% and 22% for predicting no change", "least_change_taken_as_resolved": "4%"}, "mean coordination number": {"bar": "missed, with an error in a change of 13% (15% among films), against a bar of 10% and 69% for predicting no change", "least_change_taken_as_resolved": "17%"}}, "failed": {"refractive index": "an error in a change of 76%, against a bar of 3.5% and 18% for predicting no change"}}, "caution": "Some of these results are doubtful; see the notes after them.", "atoms_in_the_cell": {"C": 61, "H": 13, "N": 15, "Si": 18}, "density_g_per_cm3": 3.048, "youngs_modulus_gpa": 378.731, "mean_coordination": 3.585, "mean_bond_length_angstrom": 1.625, "formation_energy_ev_per_atom": 0.129, "pressure_gpa": 21.327, "bulk_modulus_gpa": 276.091, "shear_modulus_gpa": 148.946, "failures": [], "structure_from_the_learned_potential": {"cubic_cell_side_angstrom": 9.268, "positions_angstrom": {"C": [[8.537, 4.263, 5.075], [6.373, 8.52, 5.321], [9.194, 8.62, 2.393], [7.791, 9.096, 5.432], [3.741, 6.596, 4.691], [1.572, 4.215, 4.723], [7.388, 5.61, 2.493], [1.197, 1.064, 4.845], [6.792, 8.378, 2.757], [4.918, 3.699, 8.476], [7.943, 0.02, 2.716], [0.466, 4.79, 5.446], [5.973, 3.85, 3.327], [3.705, 1.196, 4.325], [4.138, 2.566, 9.145], [5.119, 6.89, 7.044], [1.874, 6.757, 6.056], [0.038, 1.843, 5.514], [3.856, 3.785, 4.267], [9.039, 7.492, 1.438], [8.595, 5.02, 2.591], [5.641, 6.926, 3.52], [6.223, 4.224, 4.849], [0.6, 6.116, 5.765], [6.22, 3.053, 5.767], [8.003, 1.127, 5.611], [5.703, 8.351, 3.893], [2.02, 7.982, 5.181], [5.47, 2.469, 3.137], [8.947, 8.298, 5.455], [4.294, 2.375, 3.999], [1.026, 0.241, 1.891], [8.687, 2.497, 3.096], [2.247, 8.688, 1.582], [6.707, 4.304, 2.176], [3.015, 2.219, 6.441], [7.472, 6.334, 5.543], [4.119, 4.396, 7.411], [6.54, 1.618, 3.745], [2.173, 7.248, 2.038], [8.218, 3.645, 2.129], [0.896, 6.511, 1.671], [6.807, 6.842, 2.871], [5.026, 4.644, 4.137], [4.233, 5.663, 6.865], [3.227, 3.57, 6.551], [7.753, 1.314, 2.991], [2.603, 1.455, 5.255], [7.385, 5.032, 5.14], [0.972, 8.849, 5.14], [0.626, 5.526, 2.72], [1.639, 4.995, 3.431], [8.769, 6.923, 5.588], [6.465, 7.221, 6.175], [3.151, 5.821, 5.769], [4.745, 6.043, 4.01], [8.488, 2.869, 4.615], [2.901, 4.352, 5.362], [3.426, 8.022, 4.752], [7.16, 2.171, 5.02], [4.172, 8.999, 3.809]], "H": [[6.622, 5.178, 7.065], [2.301, 7.158, 3.102], [6.06, 0.714, 3.982], [5.221, 0.938, 5.581], [6.249, 8.523, 1.825], [1.439, 3.153, 4.549], [0.365, 2.322, 6.442], [8.126, 6.955, 1.576], [2.361, 8.639, 0.493], [6.156, 0.754, 7.183], [7.08, 7.665, 6.965], [5.222, 2.616, 5.759], [0.22, 8.143, 3.332]], "N": [[7.756, 3.703, 8.427], [0.561, 8.628, 8.224], [5.479, 0.092, 6.065], [8.519, 1.503, 0.259], [7.052, 8.443, 8.946], [2.341, 2.72, 2.166], [2.412, 6.419, 8.76], [6.404, 1.441, 7.906], [1.047, 3.937, 0.078], [8.893, 6.161, 8.377], [6.367, 5.94, 0.104], [4.559, 7.764, 0.802], [3.207, 8.893, 7.652], [3.945, 5.003, 1.455], [1.869, 1.55, 8.884]], "Si": [[4.004, 9.074, 1.89], [3.383, 6.544, 0.925], [1.149, 1.712, 2.954], [5.488, 4.632, 0.719], [7.457, 5.312, 8.222], [6.417, 3.048, 7.59], [3.255, 1.312, 7.992], [6.946, 0.867, 0.074], [8.757, 3.177, 0.387], [5.13, 1.691, 1.3], [1.946, 7.717, 7.735], [0.651, 0.616, 0.128], [0.998, 5.61, 0.007], [2.379, 2.892, 0.462], [5.692, 7.39, 8.868], [8.606, 7.732, 8.973], [3.036, 4.206, 2.683], [4.215, 8.342, 6.454]]}}, "structure_relaxed_by_dft": {"cubic_cell_side_angstrom": 9.268, "positions_angstrom": {"C": [[8.549, 4.255, 5.075], [6.388, 8.506, 5.322], [9.202, 8.601, 2.401], [7.807, 9.092, 5.44], [3.755, 6.592, 4.675], [1.571, 4.196, 4.741], [7.384, 5.622, 2.447], [1.196, 1.074, 4.852], [6.807, 8.379, 2.751], [4.898, 3.715, 8.467], [7.959, 0.016, 2.722], [0.476, 4.773, 5.481], [5.973, 3.857, 3.325], [3.718, 1.184, 4.353], [4.133, 2.592, 9.157], [5.126, 6.887, 7.05], [1.899, 6.762, 6.033], [0.041, 1.841, 5.521], [3.858, 3.796, 4.274], [9.049, 7.487, 1.426], [8.584, 5.026, 2.595], [5.628, 6.934, 3.488], [6.23, 4.229, 4.847], [0.613, 6.109, 5.779], [6.216, 3.058, 5.754], [8.0, 1.128, 5.653], [5.713, 8.35, 3.889], [2.033, 7.994, 5.159], [5.474, 2.474, 3.148], [8.963, 8.304, 5.476], [4.286, 2.374, 4.015], [1.024, 0.232, 1.899], [8.675, 2.502, 3.088], [2.24, 8.687, 1.591], [6.714, 4.304, 2.172], [3.03, 2.218, 6.466], [7.49, 6.329, 5.554], [4.117, 4.401, 7.397], [6.548, 1.614, 3.746], [2.17, 7.248, 2.038], [8.212, 3.649, 2.128], [0.897, 6.503, 1.648], [6.789, 6.851, 2.836], [5.033, 4.651, 4.132], [4.224, 5.662, 6.849], [3.238, 3.563, 6.542], [7.751, 1.312, 2.97], [2.602, 1.411, 5.3], [7.4, 5.024, 5.153], [0.98, 8.856, 5.124], [0.617, 5.528, 2.731], [1.624, 4.992, 3.437], [8.784, 6.917, 5.62], [6.462, 7.217, 6.178], [3.147, 5.824, 5.749], [4.743, 6.042, 3.986], [8.486, 2.858, 4.607], [2.906, 4.35, 5.348], [3.442, 8.019, 4.733], [7.16, 2.169, 5.028], [4.189, 9.005, 3.819]], "H": [[6.536, 5.149, 7.111], [2.297, 7.153, 3.103], [6.058, 0.716, 3.981], [5.255, 0.935, 5.588], [6.266, 8.578, 1.825], [1.424, 3.134, 4.594], [0.364, 2.349, 6.44], [8.14, 6.934, 1.562], [2.367, 8.643, 0.502], [6.17, 0.756, 7.163], [7.068, 7.654, 6.978], [5.218, 2.62, 5.763], [0.225, 8.117, 3.338]], "N": [[7.76, 3.694, 8.408], [0.56, 8.631, 8.214], [5.508, 0.087, 6.074], [8.517, 1.504, 0.217], [7.044, 8.456, 8.934], [2.34, 2.719, 2.179], [2.42, 6.418, 8.743], [6.315, 1.457, 7.917], [1.048, 3.927, 0.066], [8.872, 6.155, 8.383], [6.36, 5.943, 0.111], [4.554, 7.78, 0.802], [3.223, 8.901, 7.659], [3.928, 5.001, 1.44], [1.884, 1.54, 8.911]], "Si": [[3.997, 9.076, 1.902], [3.376, 6.546, 0.922], [1.138, 1.72, 2.956], [5.476, 4.619, 0.716], [7.443, 5.304, 8.223], [6.397, 3.067, 7.577], [3.276, 1.314, 8.02], [6.936, 0.885, 0.062], [8.752, 3.178, 0.376], [5.122, 1.727, 1.322], [1.952, 7.734, 7.734], [0.65, 0.614, 0.129], [1.001, 5.604, 9.254], [2.379, 2.896, 0.48], [5.687, 7.395, 8.869], [8.599, 7.74, 8.958], [3.027, 4.225, 2.684], [4.224, 8.342, 6.451]]}}, "notes_on_the_results": {"known_limit": "A later test found that the cells of amorphous C₅₇Si₁₇N₁₄H₁₂ at 3.048 g/cm³ (a packing of 103) have partly unmixed. On average, C is 76% of the atoms in a cell's richer half and 32% in the other, where a random mix would give about 65% and 49%. The means over the cells may therefore depend on their size, and needn't be a uniform film's. "}, "run_times": ["melt and quenches on learned NEPs in LAMMPS, and an anneal on PET-MAD-S 1.6, 6 runs (107 to 109 atoms): 6,045 to 7,665 s each on 4 vCPUs (AMD EPYC).", "r²SCAN+rVV10 relaxation in VASP, 6 runs (107 to 109 atoms): 328 to 674 s each on 16 vCPUs (AMD EPYC).", "r²SCAN response to a field in VASP, with no result, 2 runs: 92 to 1,796 s each on 16 vCPUs (AMD EPYC).", "r²SCAN+rVV10 elastic constants in VASP, 6 runs (107 to 109 atoms): 489 to 1,489 s each on 16 vCPUs (AMD EPYC).", "HSE06 levels in VASP, 4 runs (107 to 109 atoms): 68 to 360 s each on 16 vCPUs (AMD EPYC).", "r²SCAN optical spectrum in VASP, 4 runs (107 to 109 atoms): 297 to 454 s each on 16 vCPUs (AMD EPYC).", "r²SCAN response to a field in VASP, 2 runs (107 to 109 atoms): 914 to 1,004 s each on 16 vCPUs (AMD EPYC).", "r²SCAN+rVV10 force constants in VASP, 2 runs (107 to 109 atoms): 511 to 586 s each on 16 vCPUs (AMD EPYC)."]}